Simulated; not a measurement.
{"formula": "CdS", "space_group": "F-43m", "property": "a dopant's or impurity's charge states, levels and formation energy", "of": {"defect": "In on Cd's site"}, "series": ["Guests on Cd's site in CdS (F-43m)", "In on Cd's site in different crystals"], "results": {"r²SCAN": {"method": {"name": "r²SCAN supercell at one k-point, searched from several starting structures in PBEsol, corrected for its size, and set against HSE06's band edges, with the energies of the states that are stable or nearly so from a larger supercell of 128 atoms", "program": "VASP 6.6.1 for the supercells and the alignment of the band edges, and our DFT code for the host's permittivities, gap in HSE06 and competing phases, with our own scripts for the search, the relaxations and the size correction", "known_error": "As it's run here, 16 levels of single donors were 0.12 eV from measured ones on average, or 39% of their mean depth. It gave no value for 4 more, which may be the harder ones. The tests of the method as it's run here weren't blind: the calculation, and our rules for which values count, were refined after results on those cases had been seen, though nothing was fitted to them. With earlier builds and no larger supercell, a blind test missed our pass mark on 20 donors, whose depths were 0.15 eV from measured ones on average (75% of the mean depth). Formation energies were checked only for 8 interstitial 3d metals in Si, and were 0.43 eV (16%) from measured ones on average, and mostly too low.", "formation_energies": "They are VASP's, all raised by 0.02 eV, which is our DFT code's difference from it on single points at a charge of +1, each with its own elements. That is because VASP's PAW files here are lighter."}, "values": {"host_band_gap_in_HSE06_eV": 2.11, "stable_charges": [1, 0], "further_charges_may_be_stable": true, "transition_levels": [{"charges": "+1/0", "rests_on": "a hydrogen-like model with r²SCAN's band mass", "above_valence_band_eV": 2.08, "below_conduction_band_eV": 0.03, "kind": "shallow donor"}], "formation_energy_with_fermi_level_at_valence_band_top_eV": {"+1": -1.7, "0": 0.38}, "formation_energy_with_fermi_level_in_mid_gap_eV": -0.65, "growth_for_these_energies": {"favours_the_defect": "most", "chemical_potentials_from_elements_at_0_K_eV": {"In": 0.0, "Cd": -0.21}, "in_equilibrium_with": ["solid InS from the Materials Project"]}}, "bader_charges": {"method": "Bader's partition of r²SCAN's density in our DFT code, on VASP's structures and spins, in units of e. They are usually much smaller than formal charges.", "by_the_cell's_charge": {"+1": {"guest": 1.38, "atom_that_it_replaces": 0.94, "nearest_neighbours": [{"element": "S", "count": 4, "mean_charge": -0.94, "in_the_perfect_crystal": -0.94}]}}}, "second_code": {"method": "Our DFT code repeated the stable states in r²SCAN as single points on VASP's structures and spins, with its own PAW files and its own energies of the elements. It then searched each for a lower electronic state, with the spin free and the atoms held. The structures, the band edges, any change in a larger supercell and any hydrogen-like estimate are taken from the first calculation, so those aren't checked.", "formation_energy_from_the_elements_in_mid_gap": {"VASP_eV": -0.46, "dft_eV": -0.44, "difference_as_percent": 3.9}, "search_by_charge": {"+1": "It found no state more than 0.05 eV lower."}}}, "HSE06": {"method": {"name": "HSE06 supercell at one k-point, with the atoms relaxed from where r²SCAN left them after a search in PBEsol, and corrected for its size, with r²SCAN's changes of energy in a larger supercell of 128 atoms", "program": "Our DFT code, after the semilocal runs in VASP 6.6.1, with our own scripts for the search, the relaxations and the size correction", "known_error": "As it's run here, 19 levels of single donors were 0.10 eV from measured ones on average, or 32% of their mean depth. It gave no value for 1 more, which may be the harder ones. The tests of the method as it's run here weren't blind: the calculation, and our rules for which values count, were refined after results on those cases had been seen, though nothing was fitted to them. With an earlier build of VASP, no larger supercell and the atoms held, a blind test missed our pass mark on 20 donors, whose depths were 0.13 eV from measured ones on average (59% of the mean depth)."}, "values": {"host_band_gap_eV": 2.11, "stable_charges": [1, 0], "further_charges_may_be_stable": true, "transition_levels": [{"charges": "+1/0", "rests_on": "a hydrogen-like model with r²SCAN's band mass", "above_valence_band_eV": 2.08, "below_conduction_band_eV": 0.03, "kind": "shallow donor"}]}}, "DD-RSH-CAM": {"method": {"name": "DD-RSH-CAM supercell at one k-point, with the atoms relaxed from where r²SCAN left them after a search in PBEsol, and corrected for its size, with r²SCAN's changes of energy in a larger supercell of 128 atoms", "program": "Our DFT code, after the semilocal runs in VASP 6.6.1, with our own scripts for the search, the relaxations and the size correction", "known_error": "As it's run here, 20 levels of single donors were 0.15 eV from measured ones on average, or 50% of their mean depth, and mostly too deep. The tests of the method as it's run here weren't blind: the calculation, and our rules for which values count, were refined after results on those cases had been seen, though nothing was fitted to them. With an earlier build of VASP, no larger supercell and the atoms held, a blind test missed our pass mark on 17 donors, whose depths were 0.19 eV from measured ones on average (79% of the mean depth)."}, "values": {"host_band_gap_eV": 2.68, "stable_charges": [1, 0], "further_charges_may_be_stable": true, "transition_levels": [{"charges": "+1/0", "rests_on": "a hydrogen-like model with r²SCAN's band mass", "above_valence_band_eV": 2.65, "below_conduction_band_eV": 0.03, "kind": "shallow donor"}]}}}, "agreement": "The functionals r²SCAN, HSE06 and DD-RSH-CAM agree that this defect can turn positive (a donor level), and that it is stable at a charge of +1 and 0. A level counts here however deep it is, and needn't dope the crystal. Further charges may be stable in each. The one level that can be compared is (+1/0): r²SCAN, HSE06 and DD-RSH-CAM make it shallow by the same hydrogen-like model, and differ by under 1% of the gap. These results aren't independent: the hybrids start from r²SCAN's structures and spins, or from each other's, and try no other charge, and r²SCAN takes HSE06's band edges.", "formation_energy_from_the_elements_in_mid_gap": {"about": "The guest comes from its element at 0 K, and any atom that it replaces returns to its own, so no compound limits their chemical potentials. The Fermi level is in the middle of HSE06's gap, and each method has its own lowest charge there. The elements have r²SCAN's structures and magnetic orders in each method, but for weak moments and moves worth under 0.05 eV, and any change that r²SCAN found in a larger supercell is added in each. Unless it's noted otherwise, the r²SCAN and rev-vdW-DF2 values are VASP's, shifted by our DFT code's difference from it on single points in r²SCAN. The HSE06 value comes from the same code and supercells as its levels, with no dispersion forces. The rev-vdW-DF2 value comes from single points in VASP on r²SCAN's structures and spins, at each charge within 0.5 eV of the lowest in r²SCAN. HSE06's and rev-vdW-DF2's formation energies haven't been checked against measurements.", "r²SCAN": {"program": "VASP, shifted towards our DFT code", "charge": 1, "energy_eV": -0.44}, "HSE06": {"program": "our DFT code", "charge": 1, "energy_eV": -0.4, "by_charge_with_fermi_level_at_valence_band_top_eV": {"+1": -1.46}}, "rev-vdW-DF2": {"program": "VASP, shifted towards our DFT code", "charge": 1, "energy_eV": -0.31}, "agreement": {"on_the_sign": "they agree", "spread_eV": 0.13, "spread_as_percent_of_the_mean_size": 34}}, "explaining_quantities": {"about": "These are for the first supercell, and the charges that came out stable, except those whose energy is only an estimate. Each functional relaxes from the last one's structure, and stops once it's predicted to gain under 8 meV more (16 in r²SCAN, after its first step), so distances may be a few hundredths of an Å off its own minimum, or still the last one's. One k-point can split bonds that should be equal, by as much as 6% for a soft centre in a narrow gap, and so a splitting of that size doesn't show a real distortion. A guest's move off its site may be false too. Orbitals are Kohn–Sham ones at the supercell's one k-point, which misses the band edges, and count from that functional's own valence-band top with no correction for the cell's charge, so they aren't transition levels. The nearest atoms needn't all be bonded.", "host_band_edges_on_r²SCAN's_structure_with_the_mean_potentials_aligned": {"r²SCAN": {"valence_band_top_eV": 0.0, "conduction_band_bottom_eV": 1.53}, "HSE06": {"valence_band_top_eV": -0.39, "conduction_band_bottom_eV": 1.72}}, "host_static_permittivity_in_r²SCAN_principal_values": [9.1, 9.1, 9.1], "r²SCAN": {"moments_and_shares": "within VASP's atomic spheres", "nearest_atoms_of_the_replaced_atom_Å": {"S": [2.54, 2.54, 2.55, 2.55]}, "by_charge": {"+1": {"nearest_atoms_Å": {"S": [2.46, 2.47, 2.47, 2.47]}, "guest_off_its_site_Å": 0.01, "largest_move_of_a_host_atom_Å": 0.08, "the_cell's_moment_μB": 0, "highest_filled_orbital": {"eV": -0.12, "percent_on_the_guest": 0}, "lowest_empty_orbital": {"eV": 2.28, "percent_on_the_guest": 7}}}}, "HSE06": {"moments_and_shares": "Hirshfeld's and Voronoi's, in our DFT code", "nearest_atoms_of_the_replaced_atom_Å": {"S": [2.54, 2.54, 2.55, 2.55]}, "by_charge": {"+1": {"nearest_atoms_Å": {"S": [2.5, 2.5, 2.51, 2.51]}, "guest_off_its_site_Å": 0.0, "largest_move_of_a_host_atom_Å": 0.05, "the_cell's_moment_μB": 0, "highest_filled_orbital": {"eV": -0.16, "percent_on_the_guest": 0}, "lowest_empty_orbital": {"eV": 2.87, "percent_on_the_guest": 7}}}}, "DD-RSH-CAM": {"moments_and_shares": "Hirshfeld's and Voronoi's, in our DFT code", "nearest_atoms_of_the_replaced_atom_Å": {"S": [2.54, 2.54, 2.55, 2.55]}, "by_charge": {"+1": {"nearest_atoms_Å": {"S": [2.5, 2.5, 2.5, 2.5]}, "guest_off_its_site_Å": 0.0, "largest_move_of_a_host_atom_Å": 0.05, "the_cell's_moment_μB": 0, "highest_filled_orbital": {"eV": -0.17, "percent_on_the_guest": 0}, "lowest_empty_orbital": {"eV": 3.49, "percent_on_the_guest": 6}}}}}, "structure": {"host": {"relaxed_in": "r²SCAN", "relaxed_by": "our DFT code", "cell": {"a": 5.878}, "sites": [["Cd", "4a", 0, 0, 0], ["S", "4c", 0.25, 0.25, 0.25]], "starting_structure": "a measured one from the Crystallography Open Database"}, "defect_in_r²SCAN": {"supercell_vectors_Å": [[-8.816, 0.0, 8.816], [0.0, 8.816, 8.816], [-8.816, 8.816, 0.0]], "the_16_nearest_atoms_from_the_guest_by_charge_Å": {"+1": [["S", -1.43, 1.41, -1.43], ["S", 1.43, 1.41, 1.43], ["S", -1.42, -1.44, 1.43], ["S", 1.43, -1.44, -1.42], ["Cd", -2.95, 0.02, 2.96], ["Cd", -2.95, -2.96, -0.02], ["Cd", -0.03, -2.96, -2.95], ["Cd", 0.02, 2.95, -2.96], ["Cd", 2.96, -0.03, 2.96], ["Cd", 2.95, -2.96, 0.02], ["Cd", -2.96, 2.95, 0.03], ["Cd", -0.02, 2.95, 2.96], ["Cd", -2.96, -0.02, -2.95], ["Cd", 2.96, 2.95, -0.03], ["Cd", 0.03, -2.96, 2.95], ["Cd", 2.96, 0.02, -2.96]]}}}, "notes": {"on all the methods": ["Charges from +1 to −1 were calculated, in a supercell of 54 atoms whose images lie 12.5 Å apart. There, at one mean-value k-point, away from Γ, VASP relaxed 15 defect structures with PBEsol, and then, with r²SCAN, the best at each charge that the defect held. A relaxation stops, often at its first step in the second functional, once it is predicted to gain under 4 meV more in the first or 8 meV in the second (16 after its first step), and that gain is counted. One that runs out of steps may have up to 50 meV left. The size correction (after Kumagai and Oba) uses a static permittivity of 9.1. Of the structures in PBEsol, 4 began from random distortions, at a charge of +1. Where PBEsol left other forms near the best there, the lowest few were relaxed in r²SCAN too. That stage found no clearly lower state that is counted.", "At a charge of −1 the extra electrons spread widely from each of the search's usual starting structures that settled in PBEsol, whose conduction band lies too low. So four distorted starting structures were relaxed again at a k-point where that band lies 0.78 eV higher. The lowest structure that kept those electrons localised wasn't the best at that charge back at the usual k-point. A DX centre isn't ruled out.", "Only the nearest neighbours are listed, so longer bonds may be left out.", "Every value leaves out spin–orbit coupling, which in r²SCAN narrows the host's gap by 0.02 eV (1%).", "The host was relaxed with its symmetry kept. On a coarser k-mesh that both codes took, VASP's gap with the supercell's PAW files differs from our DFT code's in HSE06 by −0.006 eV (−0.3%), and in DD-RSH-CAM by +0.008 eV (+0.3%).", "DD-RSH-CAM's share of exact exchange comes from the electronic permittivity in r²SCAN, and wasn't made self-consistent. Fitted to the screening in the random-phase approximation on r²SCAN's bands, its inverse range is 1.23 Å⁻¹.", "The search can still miss a lower structure. In 91 settled defects of a random sample, twelve further random starting structures at each charge that they held lowered the least energy at some Fermi level by over 0.1 eV in 11, in r²SCAN's first supercell. The median of those falls was 0.4 eV (17% of the gap), and the largest 1.9 eV. Counting unstable charges too, 27 of 424 states fell by over 0.1 eV. This record's values include no such further random structures.", "To scale any error here, 0.1 eV is 4.7% of this crystal's gap in HSE06. The tests and other runs of ours that the methods' notes cite mostly used earlier builds of the programs."], "on r²SCAN": ["Aligned by the mean electrostatic potential, HSE06's valence-band top lies 0.39 eV below r²SCAN's, and its conduction-band bottom 0.19 eV above r²SCAN's, whose gap is 1.53 eV with the supercell's settings. Unless it is said below, a deep level stays put while those edges move, so its depth changes by that edge's shift.", "With r²SCAN, VASP also relaxed the states that are stable or nearly so in a larger supercell, of 128 atoms whose images lie 16.6 Å apart, and corrected them likewise. That changed their energies by 0.00 eV at +1. The results include those changes, while the structures are the first cell's. Any other charge takes the change of the nearest one that was repeated. Counting from the valence-band top, the first cell alone gave (+1/0) shallow, about 0.027 eV from the conduction-band bottom by a hydrogen-like model.", "The level (+1/0) is shallow: no deeper state of its electron was found by a search that began in PBEsol, and a hydrogen-like model with a calculated band mass of 0.17 free-electron masses binds it by roughly 0.027 eV.", "At a charge of +1, it has 4 S at 2.47 Å, where Cd had 4 S at 2.55 Å.", "With the Fermi level at the valence-band top, the formation energy is 3.94 eV at a charge of −1. By these runs that charge is never stable, and in a larger cell the defect may not keep it.", "With the Fermi level less than 1.70 eV above the valence-band top its energy is below zero, so it would form until it had pushed the Fermi level back.", "The chemical potentials rest on energies at 0 K in r²SCAN, by our DFT code, of the elements, the host and any competing phases, each relaxed within its symmetry and searched for lower magnetic states in small cells. Those phases were picked from lists of known and predicted crystals by earlier calculations and learned potentials' estimates, so one may have been missed. Unmeasured cells that seem to be only the host with a little of the guest weren't counted.", "The formation energy depends only on the difference between the two chemical potentials, and other pairs may give the same."], "on HSE06": ["Our DFT code then relaxed the perfect cell and three of the defect's structures in HSE06, on the same lattice. The perfect cell's atoms hardly moved. The valence-band top is the perfect cell's highest level, moved by HSE06's step from its k-point to the true top, and the gap of 2.1 eV is HSE06's by our DFT code.", "At each structure's end our DFT code searched for a lower electronic state, with the net spin free. The atoms were held in that search, so it can miss a state that is lower only once they have moved. For the states that count it found none more than 0.03 eV lower.", "With r²SCAN, VASP also relaxed the states that are stable or nearly so in a larger supercell, of 128 atoms whose images lie 16.6 Å apart, and corrected them likewise. That changed their energies by 0.00 eV at +1. HSE06 wasn't run in that cell, and its energies at those charges are given the same changes. Any other charge takes the change of the nearest one that was repeated.", "As the Fermi level rises through the gap, the defect's charge goes from +1 to 0. (+1/0) is shallow: no deeper state of its electron was found, and a hydrogen-like model with a calculated band mass of 0.17 free-electron masses binds it by roughly 0.027 eV. No negative state was found to be stable in the gap.", "Counting from the valence-band top, the study from r²SCAN's energies, in the same gap, has (+1/0) shallow, about 0.027 eV from the conduction-band bottom by a hydrogen-like model.", "At a charge of +1, it has 4 S at 2.51 Å, where Cd had 4 S at 2.55 Å.", "The defect's own relaxation in HSE06 gained 0.01 eV at +1, 0.00 eV at 0 and 0.01 eV at −1.", "A shallow level's depth isn't the hybrid's own, since the model takes the mass and permittivity that the study in r²SCAN used."], "on DD-RSH-CAM": ["Our DFT code then relaxed the perfect cell and three of the defect's structures in DD-RSH-CAM, on the same lattice. The perfect cell's atoms hardly moved. The valence-band top is the perfect cell's highest level, moved by DD-RSH-CAM's step from its k-point to the true top, and the gap of 2.7 eV is DD-RSH-CAM's by our DFT code. DD-RSH-CAM's share of exact exchange falls from 100% at short range to 18% at long range, which is the inverse of the crystal's electronic permittivity, and is half way between at 0.4 Å.", "At each structure's end our DFT code searched for a lower electronic state, with the net spin free. The atoms were held in that search, so it can miss a state that is lower only once they have moved. For the states that count it found none more than 0.03 eV lower.", "With r²SCAN, VASP also relaxed the states that are stable or nearly so in a larger supercell, of 128 atoms whose images lie 16.6 Å apart, and corrected them likewise. That changed their energies by 0.00 eV at +1. DD-RSH-CAM wasn't run in that cell, and its energies at those charges are given the same changes. Any other charge takes the change of the nearest one that was repeated.", "As the Fermi level rises through the gap, the defect's charge goes from +1 to 0. (+1/0) is shallow: no deeper state of its electron was found, and a hydrogen-like model with a calculated band mass of 0.17 free-electron masses binds it by roughly 0.027 eV. No negative state was found to be stable in the gap (though the crossing (+1/−1) lies only 0.49 eV inside the conduction band).", "Counting from the valence-band top, the study from r²SCAN's energies, in HSE06's gap of 2.1 eV, has (+1/0) shallow, about 0.027 eV from the conduction-band bottom by a hydrogen-like model.", "At a charge of +1, it has 4 S at 2.50 Å, where Cd had 4 S at 2.55 Å.", "The defect's own relaxation in DD-RSH-CAM gained 0.01 eV at +1, 0.00 eV at 0 and 0.01 eV at −1.", "A shallow level's depth isn't the hybrid's own, since the model takes the mass and permittivity that the study in r²SCAN used."]}, "run_times": ["HSE06 single point, with a search for lower states, in our DFT code (54 atoms): 143 s on 8 vCPUs (AMD EPYC).", "HSE06 relaxation, with a search for lower states, in our DFT code, 4 runs (54 atoms): 67 to 440 s each on 8 vCPUs (AMD EPYC, Intel Xeon).", "HSE06 band edges of the host in our DFT code (2 atoms): 5 s on 16 vCPUs (AMD EPYC).", "DD-RSH-CAM single point, with a search for lower states, in our DFT code (54 atoms): 201 s on 8 vCPUs (AMD EPYC).", "DD-RSH-CAM relaxation, with a search for lower states, in our DFT code, 4 runs (54 atoms): 152 to 1,030 s each on 8 vCPUs (AMD EPYC, Intel Xeon).", "DD-RSH-CAM band edges of the host in our DFT code (2 atoms): 7 s on 16 vCPUs (AMD EPYC).", "HSE06 single point of a reference in our DFT code, 2 runs (1 to 2 atoms): 15 to 17 s each on 8 vCPUs (AMD EPYC).", "r²SCAN single point, with a search for lower states, in our DFT code, 2 runs (54 atoms): 43 to 82 s each on 8 vCPUs (AMD EPYC, Intel Xeon).", "r²SCAN single point of a reference in our DFT code, 2 runs (1 to 2 atoms): 3 to 5 s each on 8 vCPUs (AMD EPYC)."]}